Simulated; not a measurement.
{"formula": "BaFe2Nb2O9", "space_group": "Fmm2", "property": "band gap and magnetic moments under pressure", "method": {"name": "r²SCAN+U (U = 2.5 eV on Fe), from cells of slightly less and more volume with the shape and atoms relaxed, at 0 K", "program": "dft", "known_error": "In our tests of r²SCAN on nine mostly stiff crystals without moments, the gap's dE/d ln V was on average 1.0 eV from the measured one and its dE/dP 7 meV per GPa, though a soft crystal's error per GPa can be many times that, and those tests say nothing of a magnet's slopes."}, "notes": ["The remaining notes are on the crystal's structure and ground state.", "In our tests on oxides, the gap in r²SCAN with a U missed measured ones by 0.5 eV on average, and was about as often too wide as too narrow.", "r²SCAN+U can choose the wrong magnetic order, or give one to a crystal that really has none."], "caution": "Some of these results are doubtful; see the notes after them.", "values": {"gap_slope_with_pressure_meV_per_GPa": 0.6, "gap_slope_with_log_volume_eV": -0.09, "least_direct_gap_slope_with_log_volume_eV": -0.01, "log_moment_slope_with_log_volume": 0.15, "hydrostatic_bulk_modulus_GPa": 155}, "structure": {"cell": {"a": 5.538, "b": 26.069, "c": 5.547}, "sites": [["Ba", "4a", 0, 0, 0], ["Fe", "8c", 0, 0.2254, 0.494], ["Nb", "8c", 0, 0.084, 0.5062], ["O", "4a", 0, 0, 0.497], ["O", "8b", 0.25, 0.25, 0.244], ["O", "8c", 0, 0.1566, 0.4954], ["O", "16e", 0.2488, 0.0764, 0.2439]], "relaxed_in": "r²SCAN+U (U = 2.5 eV on Fe)", "starting_structure": "a calculated one from the Alexandria database"}, "ground_state": {"method": "r²SCAN+U", "program": "dft", "energy_above_hull_meV_per_atom": 107, "band_gap_eV": 1.71, "magnetic_order": "antiferromagnetic"}, "notes_on_the_results": {"notes": ["With 2% less and more volume (steps of 0.02 in ln V), and the shape and atoms relaxed, in the same magnetic order, the pressure changes by +3.29 and −2.90 GPa, which is a bulk modulus of 155 GPa. Each 1% of volume changes a by 0.30%, b by 0.40% and c by 0.31%.", "The r²SCAN+U gap changes by 0 meV when squeezed and by −3 meV when stretched, so dE/d ln V is −0.09 eV and dE/dP is 0.6 meV per GPa. The two sides differ, so that slope is rough.", "The least direct gap changes by −3 meV when squeezed and by −3 meV when stretched, so its dE/d ln V is −0.01 eV and its dE/dP is 0.0 meV per GPa. The two sides differ, so that slope is rough.", "The integral of the spin density's size, which is 0.66 μB per atom, changes by −0.31% when squeezed and by +0.29% when stretched, so d ln m/d ln V is 0.15.", "Its elastic constants didn't settle whether the structure is mechanically stable, and these results are for it with its symmetry kept.", "A slope of under 1 eV in the volume is within the method's error, so even its sign is unsure.", "The remaining notes are on the crystal's structure and ground state.", "The crystal's structure is within 0.1 Å of space group I4/mmm."]}, "run_times": {"this_property": ["r²SCAN+U relaxation in a fixed cell, 8 runs (28 atoms, 100 k-points, spin-polarised): from 39 s (4 steps) to 2.0 min (6 steps) on 16 vCPUs, summing to 9.8 min.", "r²SCAN+U single point with band energies, 3 runs (28 atoms, 100 k-points, bands at 27 k-points, spin-polarised): 35 to 69 s each on 16 vCPUs, summing to 2.4 min.", "Together these used 3.3 vCPU-hours."]}}